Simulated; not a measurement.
{"formula": "Li2TlCeBr6", "space_group": "R3", "property": "magnetic ground state among collinear orders", "method": {"name": "r²SCAN+U (U = 1 eV on Ce)", "program": "dft", "known_error": "On oxides and halides of Ce and uranium we have tested it on only two measured magnets, which are too few to give its error."}, "notes": ["The moments are spins alone, and a site's is that within a sphere whose radius is about 0.4 of its atom's shortest bond.", "The values with spin–orbit coupling rest on a further run, with no atom moved and the spins started along c. All the others leave it out. A small change in Ce's spin doesn't show that the coupling matters little.", "The electrons with a U may settle in several states, and this is the lowest that a search found in this cell. The moment on Ce is the spin alone, without the orbital moment, which opposes the spin and is usually larger.", "In our tests on UO₂, CeO₂ and CeF₃, the gap in r²SCAN+U was about 1 to 3 eV too narrow (against the measured gaps in Chen and Kaltsoyannis, J. Phys. Chem. C 126, 11426, 2022; Lukens et al., Chemical Science, 2023; and Itoh et al., Journal of Luminescence, 2009)."], "caution": "Some of these results are doubtful; see the notes after them.", "values": {"magnetic_order": "ferromagnetic", "kind_of_order_is_decided_in_this_method": false, "net_moment_μB_per_formula_unit": 1.0, "magnetisation_T": 0.038, "site_moments_μB": {"Ce": 1.01}, "with_spin_orbit": {"sizes_of_spin_moments_μB": {"Ce": 1.0}, "net_spin_moment_μB_per_formula_unit": 0.99}, "without_it_on_the_same_k_points": {"sizes_of_spin_moments_μB": {"Ce": 1.01}, "net_spin_moment_μB_per_formula_unit": 1.0}}, "structure": {"cell": {"a": 7.35, "c": 19.606}, "sites": [["Li", "3a", 0, 0, 0], ["Li", "3a", 0, 0, 0.4917], ["Tl", "3a", 0, 0, 0.213], ["Ce", "3a", 0, 0, 0.6906], ["Br", "9b", 0.005, 0.5796, 0.2566], ["Br", "9b", 0.0304, 0.3334, 0.0869]], "relaxed_in": "r²SCAN+U (U = 1 eV on Ce)", "starting_structure": "a calculated one from the Alexandria database"}, "ground_state": {"method": "r²SCAN+U", "program": "dft", "energy_above_hull_meV_per_atom": 50}, "notes_on_the_results": {"notes": ["The magnetic order is undecided, since the lowest states are too close to rank with confidence. One of them has opposed spins and no net moment, and the values are for another. The spins lie 7.4 Å or more apart and hardly couple, so they would be paramagnetic at all but the lowest temperatures.", "This is the lowest state found from five collinear starts. With the full k-points, and relaxed only where that promised a gain, the best other state, in which the share of Ce–Ce pairs that are opposed is 2/3 at 7.35 Å and 2/3 at 7.79 Å, lies within 0.1 meV per Ce of it."]}}